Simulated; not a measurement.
{"formula": "SrLa3Ir", "space_group": "Imma", "property": "relaxed structure and formation energy", "method": {"name": "r²SCAN", "program": "our DFT code", "known_error": "On alloys and other crystals with few anions or none in our tests, it missed measured formation enthalpies by 0.05 eV per atom and volumes by 1.5% on average. Its competing phases and elements may have used any of our builds. Put on one zero, their energies agreed within 0.13 meV per atom in nine of ten, but about one magnetic run in fifty ended in another state."}, "notes": ["The values with spin–orbit coupling rest on a further run, with no atom moved. All the others leave it out. In our tests on six compounds, our DFT code and VASP differed by 0.01 eV per atom on average in the coupling's effect on the formation energy.", "The hull is built from a list of measured and predicted phases of these elements, in the same method. Most of those were relaxed by a learned potential and then loosely by DFT, which in a few left the potential's cell as it was.", "In our tests the cohesive energies of 22 transition metals missed by 0.4 eV per atom on average, and a compound carries its elements' errors in proportion.", "The states at the Fermi level are averaged over about 0.1 eV.", "A label such as La1 counts that element's sites, in the structure's order.", "The formation energy is relative to fcc Sr (ferromagnetic in r²SCAN, unlike the real metal; the moments lower that metal by about 8 meV per Sr atom), double hcp La and fcc Ir.", "Our list of phases has no other structure of this formula, so none was compared."], "values": {"formation_energy_eV_per_atom": -0.359, "energy_above_hull_meV_per_atom": 69, "cohesive_energy_eV_per_atom": 4.5, "band_gap_eV": 0.0, "states_at_fermi_level_per_eV_per_atom": 1.12, "unenhanced_sommerfeld_coefficient_mJ_per_K2_per_mol_of_atoms": 2.65, "density_g_per_cm3": 6.04, "volume_Å3_per_atom": 38.29, "magnetic_order": "none", "formation_energy_with_spin_orbit_eV_per_atom": -0.346, "band_gap_with_spin_orbit_eV": 0.0, "states_at_fermi_level_with_spin_orbit_per_eV_per_atom": 1.1, "dimensions_of_bonding": 3, "is_polar": false, "nearest_neighbours_Å": {"La–Ir": 2.88, "Sr–La": 3.89}, "neighbours": {"Sr": "12 La at 3.89 to 4.20 Å", "La1": "2 Ir at 2.93 Å (167° apart), 4 La at 3.79 Å and 4 Sr (1 at 3.89, 2 at 4.16 and 1 at 4.17 Å)", "La2": "2 Ir at 2.88 Å (172° apart), 6 La (2 at 3.79, 2 at 4.05 and 2 at 4.08 Å) and 4 Sr (2 at 4.03 and 2 at 4.20 Å)", "Ir": "6 La (4 at 2.88 and 2 at 2.93 Å) [octahedron, angles 81 to 99°]"}, "energy_above_that_mixture_meV_per_atom": 69}, "structure": {"cell": {"a": 8.168, "b": 11.636, "c": 8.057}, "sites": [["Sr", "4e", 0, 0.25, 0.4424], ["La", "4e", 0, 0.25, 0.9599], ["La", "8g", 0.25, 0.5177, 0.25], ["Ir", "4a", 0, 0, 0]], "relaxed_in": "r²SCAN", "before_relaxation": {"source": "a calculated one from the Open Quantum Materials Database", "space_group": "Imma", "cell": {"a": 8.163, "b": 11.596, "c": 8.127}, "sites": [["Sr", "4e", 0, 0.25, 0.4618], ["La", "4e", 0, 0.25, 0.9725], ["La", "8g", 0.25, 0.5139, 0.25], ["Ir", "4a", 0, 0, 0]]}}, "notes_on_the_results": {"notes": ["DFT reaches this structure both by itself and after a learned potential has taken the relaxation's first steps. No distortion of lower symmetry was looked for, except any that an order of spins or orbitals brings, so the crystal may be unstable against one.", "No lower state came from starting with parallel or opposed spins."]}, "run_times": {"relaxation_and_ground_state": ["The learned potential PET-MAD, first guess at the structure, which DFT may not use (10 atoms): 11 s on 4 vCPUs (Intel Xeon).", "Our DFT code, r²SCAN single point, 8 runs (10 atoms): from 16 s (108 k-points, light settings) to 66 s (108 k-points, spin-polarised, light settings) on 4 vCPUs (AMD EPYC), summing to 5.2 min.", "Our DFT code, r²SCAN single point, 3 runs (spin-polarised, light settings): from 27 s (20 atoms, 54 k-points) to 43 s (10 atoms, 108 k-points) on 16 vCPUs (AMD EPYC), summing to 1.7 min.", "Our DFT code, r²SCAN relaxation, 2 runs (10 atoms): 22 s (5×5×5 k-mesh, 8 steps) and 26 s (6×6×6 k-mesh, 5 steps) on 16 vCPUs (AMD EPYC).", "Our DFT code, r²SCAN relaxation (10 atoms, 48 k-points, 5 steps): 21 s on 4 vCPUs (AMD EPYC).", "Our DFT code, r²SCAN single point with band energies (10 atoms, 5×5×5 k-mesh, bands at 95 k-points): 17 s on 16 vCPUs (AMD EPYC).", "Our DFT code, r²SCAN single point with density of states (10 atoms, 48 k-points, 384-point k-mesh for the density of states): 15 s on 16 vCPUs (AMD EPYC).", "Our DFT code, r²SCAN+SOC single point with density of states (10 atoms, 48 k-points, 384-point k-mesh for the density of states): 82 s on 16 vCPUs (Intel Xeon).", "Together these used 94 vCPU-minutes."]}}